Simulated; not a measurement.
{"formula": "U3ZrC4", "space_group": "P2/c", "property": "orbital make-up of the electronic states", "method": {"name": "r²SCAN, with Löwdin's projections of the states", "program": "our DFT code", "known_error": "In our tests on 61 crystals, our DFT code and VASP agreed within 0.05 eV on a centre and 1 point on a share nine times in ten, but another choice of orbitals often changes a share by 10 to 60% of itself, and typically moves a centre by 0.1 eV, or by 0.3 for an early metal's d and 0.7 for a metal's p."}, "notes": ["Our DFT code projects the states on free atoms' orbitals, made orthogonal by Löwdin's method, and our own script averages over energy, so counts and shares are approximate.", "A shell's centre is the mean energy of the middle 80% of its filled states, over all its element's atoms, and its marks are the means around their 10% and 90% points. Its count includes its share of the bonds, so a formally empty shell has one too.", "Energies are from the Fermi level, and states are counted down to −12 eV, or −17 for U 6d, Zr 4d and C 2p. A shell may have gaps between its marks, so its centre is a mean and needn't be a level. Weight in a distant band can pull a mark far out, and the centre too.", "In reality the 5f states of U are much changed by spin–orbit coupling and by correlation, which are left out, so their figures are only a rough guide.", "Densities of states are of both spins, and are converged to about 5%, except beside narrow peaks and in dips. Those at the Fermi level are averaged over about 0.1 eV, so beside a steep edge they take in its tail.", "The rest of the states lies in shells that aren't named, such as most elements' outer s, or in no orbital, as between the atoms. Most metals' empty p shells aren't projected on, so their neighbours' counts and shares take in part of that weight.", "The d shell of U is wide enough to take in part of the neighbours' states, so its weight in the filled states and at the Fermi level can be too high.", "The remaining notes are on the crystal's structure and ground state.", "A partly filled 5f shell has several states in r²SCAN, and a calculation can end in one that is up to 0.1 eV per atom above the lowest, with another gap and another ranking of the magnetic orders. In our tests, r²SCAN's volumes for metals with moments on uranium ran from 4% too small to 7% too large. In our tests against measurement, r²SCAN bound uranium's carbides too weakly, by 0.05 to 0.3 eV per atom, and most where they have least carbon.", "DFT can miss strong correlation in the 5f bands of uranium, so the real states at the Fermi level may be quite different.", "r²SCAN can give a metal moments that are too large, or that the real one lacks, and can choose the wrong order."], "caution": "The crystal's structure or ground state is in some doubt; see the notes after the results.", "values": {"filled_shells": {"U 6d": {"electrons_per_atom": 2.7, "centre_eV": null, "lower_mark_eV": null, "upper_mark_eV": -0.9}, "U 5f": {"electrons_per_atom": 2.6, "centre_eV": -1.25, "lower_mark_eV": -3.5, "upper_mark_eV": -0.2}, "Zr 4d": {"electrons_per_atom": 2.6, "centre_eV": null, "lower_mark_eV": null, "upper_mark_eV": -0.6}, "C 2p": {"electrons_per_atom": 3.0, "centre_eV": -2.44, "lower_mark_eV": -4.0, "upper_mark_eV": -1.0}}, "states_at_the_fermi_level_per_eV_per_atom": 0.7, "mean_states_per_eV_per_atom_in_ranges_from_the_fermi_level": {"−1.5 to 0 eV": 0.79, "−0.3 to 0 eV": 0.74, "0 to 0.3 eV": 0.82, "0 to 1.5 eV": 2.13}, "shares_at_the_fermi_level_percent": {"U 5f": 71, "U 6d": 18, "Zr 4d": 7, "C 2p": 3, "the rest": 2}, "states_at_the_fermi_level_per_eV_per_atom_of_its_element": {"U 6d": 0.33, "U 5f": 1.32, "Zr 4d": 0.36, "C 2p": 0.048}}, "structure": {"cell": {"a": 6.047, "b": 6.97, "c": 6.02, "beta": 109.52}, "sites": [["U", "2e", 0, 0.1222, 0.25], ["U", "2e", 0, 0.6279, 0.25], ["U", "2f", 0.5, 0.3731, 0.25], ["Zr", "2f", 0.5, 0.879, 0.25], ["C", "4g", 0.2552, 0.1228, 0.0011], ["C", "4g", 0.2557, 0.3687, 0.5049]], "relaxed_in": "r²SCAN", "starting_structure": "a calculated one from the Alexandria database"}, "ground_state": {"method": "r²SCAN", "program": "our DFT code", "energy_above_hull_meV_per_atom": 24, "magnetic_order": "antiferromagnetic", "kind_of_order_is_decided_in_this_method": false}, "notes_on_the_results": {"notes": ["Part of U 6d lies far down, among the s bands, which pull its lower mark down to −9.9 eV, and can pull its centre too, which comes out at −3.56 eV, so neither is given as a value.", "Part of Zr 4d lies far down, among the s bands, which pull its lower mark down to −7.8 eV, and can pull its centre too, which comes out at −2.55 eV, so neither is given as a value.", "Within 1.5 eV of the Fermi level the density of states, per eV and atom and averaged over about 0.1 eV, is highest (3.62) at +0.75 eV. Within 1.5 eV of the Fermi level it is lowest (0.67) at −1.30 eV.", "The remaining notes are on the crystal's structure and ground state.", "The ground state's moments on uranium are the spins alone, without the orbital moments that spin–orbit coupling brings. The real moments on uranium, and their order, may be quite different, and in many such metals they vanish.", "The magnetic order is undecided, since the lowest states are too close to rank with confidence.", "Spin–orbit coupling takes the ground state's density of states at the Fermi level from 0.70 to 1.00 per eV per atom. So large a change may come from a sharp peak, and is then unreliable."]}, "run_times": {"this_property": ["Our DFT code, r²SCAN single point with density of states (16 atoms, 180 k-points, 1,440-point k-mesh for the density of states, spin-polarised): 9.3 min on 16 vCPUs (Intel Xeon)."]}}